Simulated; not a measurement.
{"formula": "Y2Fe17C3", "space_group": "R-3m", "property": "surface energy and work function", "of": {"face": "(1 1 -2 0)", "terminations": ["2 Fe, with Fe at 0.65 Å beneath it as cut", "Y2Fe5C, with 2 Fe at 1.24 Å beneath it as cut"]}, "method": {"name": "r²SCAN on a slab", "program": "dft", "known_error": "In our r²SCAN tests on four faces of Fe and Ni, work functions were 0.25 to 1.0 eV too low, and Fe's mean surface energy matched measurement; other magnets' are untested."}, "notes": ["The slab was started in the crystal's magnetic order, and no other was tried at the face.", "The surface stress is rough: in our test on one face of a metal, it went from 0.8 to 1.9 N/m with the mesh and the thickness.", "The moments are sizes, for each element's outermost atoms, however deep those lie. Each is within a sphere whose radius is about 0.4 of its atom's shortest bond, so a change in that bond at the face changes the value by that alone.", "The cut breaks 38.1 Fe–Fe (2.46 to 2.75 Å), 15.9 Y–Fe (3.15 to 3.19 Å), 3.2 Y–C (2.52 Å) and 1.6 Fe–C (1.89 Å) bonds per nm², for the two new faces together.", "The slab's two sides differ, so its energy and stress are their means, and any pair of numbers is in the order of the terminations.", "The slab is bare and stoichiometric. A learned potential (PET-OMat) chose its cut and starting positions, from which r²SCAN relaxed it, with its middle held. A reconstruction may have been missed, and no other thickness was tried.", "The remaining notes are on the crystal's structure and ground state.", "r²SCAN puts the magnetic metals Cr, Fe and Co too low in energy beside many of their compounds, so one that has been made can seem unstable, most of all where that element is among its competing phases.", "r²SCAN can give a metal moments that are too large, or that the real one lacks, and can choose the wrong order."], "structure": {"cell": {"a": 8.713, "c": 12.534}, "sites": [["Y", "6c", 0, 0, 0.3419], ["Fe", "6c", 0, 0, 0.0961], ["Fe", "9d", 0.5, 0, 0.5], ["Fe", "18f", 0.2835, 0, 0], ["Fe", "18h", 0.1626, 0.8374, 0.1795], ["C", "9e", 0.5, 0, 0]], "relaxed_in": "r²SCAN", "starting_structure": "a calculated one from the Materials Project", "slab": {"atoms": 66, "thickness_A": 13.1, "surface_cell": {"a": 6.54, "b": 9.75, "gamma": 81.3}}}, "values": {"mean_surface_energy_J_per_m2": 2.17, "work_function_eV": [4.15, 3.66], "mean_tensile_surface_stress_averaged_over_directions_N_per_m": 1.1, "outer_atoms_move_out_from_slab_middle_A": [{"Fe": -0.05}, {"Fe": {"least": -0.2, "greatest": 0.08}, "Y": -0.08, "C": 0.11}], "moment_within_spheres_of_topmost_atoms_μB": [{"Fe": 2.65}, {"Fe": {"least": 2.63, "greatest": 3.14}}], "their_moment_within_spheres_in_the_crystal_μB": [{"Fe": 2.35}, {"Fe": {"least": 2.52, "greatest": 3}}]}, "ground_state": {"method": "r²SCAN", "program": "dft", "energy_above_hull_meV_per_atom": 49, "magnetic_order": "ferromagnetic"}, "run_times": {"this_property": ["The learned potential PET-OMat, first guess at the structure, which DFT may not use (22 atoms): 9 s on 4 vCPUs (AMD EPYC).", "The learned potential PET-OMat, screening and relaxations of candidate slabs, 3 runs (at most 96 atoms): from 51 s (1 face) to 4.2 min (9 faces) on 16 vCPUs (AMD EPYC), summing to 6.8 min.", "r²SCAN relaxation in a fixed cell, 4 runs (spin-polarised, cell with vacuum, 5 steps): from 5.0 min (44 atoms, 36 k-points) to 11 min (88 atoms, 20 k-points) on 16 vCPUs (Intel Xeon), summing to 32 min.", "r²SCAN single point, 8 runs (spin-polarised): from 3.4 min (44 atoms, 81 k-points, cell with vacuum) to 16 min (88 atoms, 42 k-points, cell with vacuum) on 16 vCPUs (Intel Xeon), summing to 60 min.", "Together these used 27 vCPU-hours.", "These runs were for 4 cuts of its faces together."]}}